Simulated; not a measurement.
{"formula": "RbZn2(BO3)Cl2", "space_group": "R32", "property": "Raman spectrum", "method": {"name": "harmonic modes at Γ, from force constants, Born charges and Raman tensors by perturbation theory in r²SCAN, with Placzek's formula for a powder's areas at 532 nm and 300 K, off resonance", "program": "The DFT code, with our own scripts for the modes, their symmetries and their areas", "known_error": "In our tests on 40 insulators, half of 110 measured Raman lines were met within 1.4%, and nine in ten within 7%; the line of largest area was the one that is measured strongest in 8 of 10 crystals (whose spectra we took from memory), and no efficiency was set against a measured one."}, "notes": ["Strongest means of largest area. Widths aren't calculated, and a narrow line may stand taller.", "Only a few kinds of bond are examined in naming a mode's motion, so it may also stretch others.", "Stability away from Γ wasn't calculated.", "The remaining notes are on the crystal's structure and ground state.", "The gap in r²SCAN is typically 20 to 30% too narrow, by our tests."], "structure": {"cell": {"a": 4.972, "c": 27.379}, "sites": [["Rb", "3a", 0, 0, 0], ["Zn", "6c", 0, 0, 0.1926], ["B", "3b", 0, 0, 0.5], ["O", "9e", 0.7236, 0, 0.5], ["Cl", "6c", 0, 0, 0.275]], "relaxed_in": "r²SCAN", "starting_structure": "a calculated one from the Open Quantum Materials Database"}, "values": {"lines_allowed_by_symmetry": 11, "strongest_line_cm-1": 93, "strongest_line_percent_of_area": 61, "strongest_line_efficiency_1e-9_per_cm_per_sr": 53, "total_efficiency_1e-9_per_cm_per_sr": 87, "lines": [{"frequency_cm-1": 38, "symmetry": "E", "area_percent_of_strongest": null, "kinetic_energy_and_motion": "Rb 37%, Zn 27%, Cl 17%"}, {"frequency_cm-1": 93, "symmetry": "E", "area_percent_of_strongest": 100, "kinetic_energy_and_motion": "Cl 89%"}, {"frequency_cm-1": 113, "symmetry": "E", "area_percent_of_strongest": 4, "kinetic_energy_and_motion": "Cl 63%, Rb 34%"}, {"frequency_cm-1": 138, "symmetry": "A1", "area_percent_of_strongest": 30, "kinetic_energy_and_motion": "Zn 66%, Cl 34%"}, {"frequency_cm-1": 163, "symmetry": "E", "area_percent_of_strongest": 4, "kinetic_energy_and_motion": "O 56%, Zn 33%"}, {"frequency_cm-1": 218, "symmetry": "E", "area_percent_of_strongest": 3, "kinetic_energy_and_motion": "Zn 73%, O 27%"}, {"frequency_cm-1": 311, "symmetry": "A1", "area_percent_of_strongest": 18, "kinetic_energy_and_motion": "Cl 66%, Zn 34%"}, {"frequency_cm-1": 391, "symmetry": "E", "area_percent_of_strongest": "<1", "kinetic_energy_and_motion": "O 63%, Zn 25%; shifts BO₃ groups"}, {"frequency_cm-1": 692, "symmetry": "E", "area_percent_of_strongest": 2, "kinetic_energy_and_motion": "O 91%; bends BO₃ groups"}, {"frequency_cm-1": 970, "symmetry": "A1", "area_percent_of_strongest": 3, "kinetic_energy_and_motion": "O 100%; stretches B–O symmetrically"}, {"frequency_cm-1": 1262, "symmetry": "E", "area_percent_of_strongest": "<1", "kinetic_energy_and_motion": "B 74%, O 26%; stretches B–O antisymmetrically"}], "optical_modes_by_where_symmetry_allows_them": {"Raman": "3A1", "infrared": "5A2", "Raman and infrared": "8E"}, "mean_electronic_permittivity": 2.39}, "ground_state": {"method": "r²SCAN", "program": "dft", "energy_above_hull_meV_per_atom": 0, "magnetic_order": "none"}, "notes_on_the_results": {"notes": ["Its lines under 50 cm⁻¹ aren't counted among the strongest, in the shares or in the efficiencies. They lie close to the laser's own line, and their areas go nearly as the inverse square of an unsure frequency. As calculated, and in percent of the strongest line above 50 cm⁻¹, the area is 9 at 38 cm⁻¹.", "Polar modes are given at their transverse frequencies, with only the Raman area that is scattered within about 15 cm⁻¹ of those. Their longitudinal and oblique waves scatter at other frequencies, up to 1322 cm⁻¹, and are left out of the lines, the total and the shares."]}, "run_times": {"this_property": ["r²SCAN DFPT Γ-point phonons, permittivity and Born charges with their ground state (9 atoms, 49 k-points, further k-points of its own for the field's response): 23 s on 16 vCPUs (AMD EPYC).", "r²SCAN DFPT Raman tensors and χ⁽²⁾ with their ground state (9 atoms, 4×4×4 k-mesh, further k-points of its own for the field's response): 33 s on 16 vCPUs (AMD EPYC).", "Together these used 15 vCPU-minutes."]}}